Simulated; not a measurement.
{"formula": "CoGa2TeO8", "space_group": "Cmmm", "property": "magnetic ordering temperature, exchange couplings and magnons", "method": {"name": "r²SCAN+U (U = 2.3 eV on Co) fit to collinear orders' energies, with a classical Monte Carlo", "program": "The DFT code and UppASD 6.0.2", "known_error": "On oxides and fluorides with a U it was mostly too low, and came within a quarter of the measured ordering temperature for 7 of 9 in our first test but only 1 of 11 in a second, where it gave 0.1 to 2 times the measured one, and it was far too high for a ferromagnetic iodide."}, "notes": ["These values belong to the calculated collinear order, which may well not be the real one, and another order would have others.", "The couplings are from the energies of collinear orders, with the relaxed crystal held. 10 runs were made, in cells of up to 24 atoms. The k-meshes have 36 to 45 points.", "They are fitted to E = −Σ J e·e over pairs of unit vectors, so a positive J favours parallel spins. There are 5 couplings, out to 8.6 Å, which take in those of longer bonds. The fit has no separate term for one bond within that reach, at 6.53 Å, so its coupling is either missing or taken in by others. They have as many terms as there are energies, so nothing tests the fit.", "The model leaves out anisotropy, which can hold a collinear order against a small gain.", "The Curie–Weiss temperature is much rougher than an ordering temperature, and can have the wrong sign where couplings compete.", "A coupling's neighbours are the number of such pairs that an atom of its first site has, on average.", "With the same couplings, quantum spins S would have mean-field and Curie–Weiss temperatures (S + 1)/S times as large as these classical ones.", "With a U the couplings and magnons may still be too strong. Classical spins order too low, which can hide that in the temperature.", "The values leave out spin–orbit coupling.", "The remaining notes are on the crystal's structure and ground state.", "In our tests on oxides, the gap in r²SCAN with a U missed measured ones by 0.5 eV on average, and was about as often too wide as too narrow.", "r²SCAN+U can choose the wrong magnetic order, or give one to a crystal that really has none."], "caution": "Some of these results are doubtful; see the notes after them.", "values": {"neel_temperature_K": null, "mean_field_temperature_K": null, "curie_weiss_temperature_K": -21, "model_keeps_the_order": false, "magnon_bandwidth_meV": null, "mean_spins_with_what_they_induce_μB": {"Co": 1.0}, "chief_couplings": [{"pair": "Co–Co", "distance_Å": 4.52, "neighbours": 4, "spins": "half opposed", "J_meV": -0.82}, {"pair": "Co–Co", "distance_Å": 5.91, "neighbours": 2, "spins": "opposed", "J_meV": -0.01}, {"pair": "Co–Co", "distance_Å": 6.24, "neighbours": 2, "spins": "opposed", "J_meV": -0.9}, {"pair": "Co–Co", "distance_Å": 7.43, "neighbours": 8, "spins": "half opposed", "J_meV": -0.02}, {"pair": "Co–Co", "distance_Å": 8.59, "neighbours": 4, "spins": "parallel", "J_meV": -0.01}]}, "structure": {"cell": {"a": 6.236, "b": 6.533, "c": 5.905}, "sites": [["Co", "2a", 0, 0, 0], ["Ga", "4l", 0, 0.5, 0.2408], ["Te", "2d", 0, 0, 0.5], ["O", "4g", 0.2942, 0, 0], ["O", "4h", 0.3064, 0, 0.5], ["O", "8n", 0, 0.1882, 0.2475]], "relaxed_in": "r²SCAN+U (U = 2.3 eV on Co)", "starting_structure": "a guess, made by putting other elements into a known structure and scaling its cell"}, "ground_state": {"method": "r²SCAN+U", "program": "dft", "energy_above_hull_meV_per_atom": 73, "magnetic_order": "antiferromagnetic"}, "notes_on_the_results": {"notes": ["All of one atom's couplings add up to: Co +1.77 meV. In such a sum each counts as positive where it favours this order. In the model, parallel spins lie 3.6 meV per spin above this order, with the structure held.", "Cooled in UppASD, the model ends in a spiral or canted state, 0.44 meV per spin below this order. That gain is 33.2% of the cooled state's energy. In that state the Co–Co pairs at 4.52 Å that are parallel in this order have a mean cosine of −0.50, and the Co–Co pairs at 6.24 Å that are opposed in this order have a mean cosine of −0.50.", "In a classical Monte Carlo (UppASD) the cooled state orders at 4.2 K, against 10 K in mean field. Since that state isn't the collinear order that was calculated, neither of its temperatures is given as a value."]}, "run_times": {"this_property": ["r²SCAN+U single point, 10 runs (24 atoms, spin-polarised): from 14 s to 20 s (both of those: 36 k-points) on 4 vCPUs (AMD EPYC), summing to 2.9 min.", "UppASD, classical Heisenberg Monte Carlo temperature scan with the model's ground state (2 spins and 20 couplings per cell, supercells of some thousands of spins): 33 s on 16 vCPUs (AMD EPYC).", "Together these used 20 vCPU-minutes."]}}